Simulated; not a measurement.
{"step": "CH2CO* → CH2C* + O*", "face": "Rh(211)", "about": "Part of a network of reactions for the thermal atomic layer deposition of Rh on itself. The slab was cut from the crystal at rev-vdW-DF2's lattice (a = 3.811 Å), and is 8.4 Å thick, with its lowest 50% of atoms held. It has (111) terraces three atoms wide, between (100) steps. In rev-vdW-DF2's tests of this slab with Cl, CO and an adatom, a finer k-mesh than the energies' moved an energy of adsorption by up to 0.02 eV (1.3%), a wider cell (where the site was the same) by 0.006 eV (0.4%), and more held layers by 0.03 eV (1.7%), where the percentages are of those energies' mean size. The clean slab has no moment in rev-vdW-DF2, but r²SCAN+rVV10 has a magnetic state that is 2 meV an atom lower, which isn't used.", "method": "Plane-wave PAW DFT in our DFT code. rev-vdW-DF2 made the structures and vibrations, from starts that learned potentials proposed, and r²SCAN+rVV10, optB88-vdW and RPBE are single points on those structures. optB88-vdW is close kin to rev-vdW-DF2, so their agreement shows little, and RPBE has no dispersion, so it binds large fragments too weakly. A star marks what is adsorbed. Each fragment is alone in its cell on a clean face, where a film that grows is crowded and rough. Energies are electronic, with no zero-point energy unless they say so. The slab is Rh72, with its lowest 36 atoms held, in a cell of 1.07 nm² by 25 Å, with a dipole correction. Its k-mesh is 2×2 shifted for structures and 3×3 for energies, which are extrapolated from a Gaussian smearing of 0.2 eV. Each energy had a search for lower electronic states. rev-vdW-DF2's also tested for a magnet, and the other methods have spin only where it found one. Wavenumbers are with the slab held still, so by the reduced mass the stretch of a bond to one of its atoms is too low, by up to about half where that atom is much the lighter. Reactants and products are each at their lowest found, and apart, from runs that aren't among those timed here. Free molecules and solids were relaxed in rev-vdW-DF2 too, in cells and meshes of their own, and each method has one cutoff for them and the slab. Atoms count as bonded within 1.22 times the sum of their covalent radii plus 0.1 Å, and hollows of different stacking aren't told apart.", "search": "The learned potential PET-MAD began 18 scans and 40 guesses with the bonds half made, and refined the lowest, which it also tried at 24 other places. Another learned potential climbed from 32 copies of the lowest tops. DFT tried 1 of the lowest paths, and a lower one may exist. Moves between sites and conformers are taken to be faster than the step. One calculator jumped between all these structures, which is the likely cause of any warning on its trajectory's energy.", "known_errors": ["Against 15 barriers of small molecules on Ru, Rh, Ir and NiAl, derived from measurements (three are those of functionals that match molecular beams, one of them RPBE), the mean absolute error was 0.41 eV (46% of the mean size) in rev-vdW-DF2, 0.50 (55%) in r²SCAN+rVV10, 0.35 (39%) in optB88-vdW and 0.16 (18%) in RPBE. On average rev-vdW-DF2 put the 7 from the gas 0.56 eV (77%) too low, the 5 splittings on the surface 0.29 eV (31%) too low and the 3 recombinations 0.28 eV (22%) too high. In rev-vdW-DF2, 29 differences between them of over 0.2 eV (0.87 on average) were 58% off, and 86% had the right sign. So rev-vdW-DF2 missed our pass mark (0.2 eV and 25%, with differences under 50% off and 85% right in sign). RPBE met it. Trends between faces are barely tested. No measured case had a halogen, a precursor or a large ligand, or was on Mo or a silicide.", "A random 162 steps were searched again on PET-MAD alone, about three times as hard and from another seed. In rev-vdW-DF2 its top was over 0.1 eV lower (about 14% of a typical barrier) in 24, and that much higher in 11. Only 10 of the lower ones were converged saddles that lead to the products, and those were at most 0.5 eV lower.", "As a test of the program alone, VASP made r²SCAN+rVV10 single points on the same structures for 1099 steps of smaller fragments without spin. Its barriers differed from our DFT code's by a mean 0.004 eV (0.6% of their mean size), and by at most 0.03."], "outcome": "The top is a saddle that was converged on DFT's forces, with a negative curvature along its mode. DFT relaxations from its two sides gave the structures before and after it. Those could stop at 0.05 eV/Å, so either may be a shelf and no true minimum.", "top_above_the_reactants_eV": {"rev-vdW-DF2": 0.59, "r²SCAN+rVV10": 0.64, "optB88-vdW": 0.58, "RPBE": 0.58, "range": "0.06 eV, 10% of their mean size (0.06 eV without RPBE)"}, "top_above_the_free_molecule_eV": {"rev-vdW-DF2": -1.52, "r²SCAN+rVV10": -1.84, "optB88-vdW": -1.4, "RPBE": -0.34, "range": "1.50 eV, 118% of their mean size (0.44 eV without RPBE)", "signs": "agree"}, "reaction_energy_eV": {"rev-vdW-DF2": -0.23, "r²SCAN+rVV10": -0.2, "optB88-vdW": -0.22, "RPBE": -0.36, "range": "0.16 eV, 63% of their mean size (0.03 eV without RPBE)", "signs": "agree"}, "rates": {"about": "By transition-state theory, at kT/h over the highest in free energy of the top and the two sides, with no tunnelling, diffusion or count of equivalent paths. Where two fragments meet, a constant is per site, and is to be multiplied by both coverages. The adsorbate's atoms vibrate harmonically on a rigid slab, with imaginary modes and those under 50 cm⁻¹ raised to that, which understates the entropy of what is loosely bound.", "°C": [200, 300, 400], "forward": {"rev-vdW-DF2_zero_point_change_to_the_top_eV": -0.04, "rev-vdW-DF2_prefactor_over_the_top_at_300_°C_per_s": "7.5e+12", "log10_rate_constant_per_s": {"rev-vdW-DF2": [7.0, 8.0, 8.8], "r²SCAN+rVV10": [6.4, 7.6, 8.4], "optB88-vdW": [7.0, 8.1, 8.8], "RPBE": [7.1, 8.1, 8.9], "range": [0.7, 0.5, 0.5], "range_without_RPBE": [0.6, 0.5, 0.4]}}, "backward": {"rev-vdW-DF2_zero_point_change_to_the_top_eV": 0.03, "rev-vdW-DF2_prefactor_over_the_top_at_300_°C_per_s": "2.3e+12", "log10_rate_constant_per_s": {"rev-vdW-DF2": [3.4, 4.9, 6.0], "r²SCAN+rVV10": [3.0, 4.7, 5.8], "optB88-vdW": [3.5, 5.0, 6.1], "RPBE": [2.1, 3.9, 5.1], "range": [1.4, 1.1, 1.0], "range_without_RPBE": [0.5, 0.3, 0.3]}}, "from_the_gas": {"about": "Of an ideal gas that is trapped at every collision, and then either leaves or takes this step, on 15 sites a nm².", "collisions_per_site_and_s_at_10_Pa": [12000.0, 11000.0, 10000.0], "log10_chance_per_collision": {"rev-vdW-DF2": [0.0, 0.0, 0.0], "r²SCAN+rVV10": [0.0, 0.0, 0.0], "optB88-vdW": [0.0, 0.0, 0.0], "RPBE": [-1.9, -2.4, -2.8], "range": [1.9, 2.4, 2.8], "range_without_RPBE": [0.0, 0.0, 0.0]}}}, "in_rev-vdW-DF2": {"apart": {"CH2CO*": "C to 1 Rh; C to 3 Rh; O to 2 Rh", "CH2C*": "C to 3 Rh; C to 1 Rh", "O*": "O to 2 Rh"}, "along_the_path": {"before": {"eV_against_the_top_on_the_structures_mesh": -0.58, "parting_C4–O5_Å": 1.36, "bonded": "C to 1 Rh; C to 3 Rh; O to 2 Rh"}, "top": {"eV_against_the_top_on_the_structures_mesh": 0.0, "parting_C4–O5_Å": 1.88, "bonded": "C to 1 Rh; C to 3 Rh; O to 2 Rh"}, "after": {"eV_against_the_top_on_the_structures_mesh": -0.46, "parting_C4–O5_Å": 2.88, "bonded": "C to 1 Rh; C to 3 Rh; O to 2 Rh"}}, "at_the_top": {"bonds_to_the_slab_Å": {"C1–Rh(s)": [2.13], "C4–Rh(s)": [2.0, 2.0, 2.23], "O5–Rh(s)": [1.95, 1.95]}, "own_bonds_Å": {"C1–H2": 1.1, "C1–H3": 1.1, "C1–C4": 1.43}, "bader_charge_e": -0.83, "bader_charges_e": {"C1": -0.07, "H2": 0.05, "H3": 0.05, "C4": -0.14, "O5": -0.72}, "work_function_eV": {"clean": 5.15, "with_it": 5.09}, "d_band_centre_of_the_bonded_atoms_when_clean_eV": -1.76, "largest_move_of_a_slab_atom_Å": 0.13, "wavenumbers_cm-1": "449i 179 265 391 410 431 448 515 648 903 961 1186 1384 2971 3046", "structure_Å": "C1 0.00 0.00 1.22; H2 -0.62 0.69 1.80; H3 0.80 -0.47 1.80; C4 -0.64 -0.78 0.21; O5 -1.68 -2.06 1.10; Rh(s) 0.67 0.82 -0.62; Rh(s) 0.27 -1.80 -1.25; Rh(s) -1.82 -0.09 -1.25; Rh(s) -3.32 -1.79 0.08; Rh(s) -1.09 -3.61 0.08"}}, "notes": ["No barrier was sought between the gas and its adsorbed state."], "run_times": ["a search for a fragment's poses with the learned potential PET-MAD (77 atoms): 474 s on 16 vCPUs (Intel Xeon).", "a search for a step's saddles with the learned potential PET-MAD (77 atoms): 420 s on 16 vCPUs (AMD EPYC).", "rev-vdW-DF2 search for a saddle and its ends in our DFT code, with the learned potential PET-MAD choosing the steps (77 atoms): 2,218 s on 16 vCPUs (Intel Xeon).", "rev-vdW-DF2 relaxation of a slab in our DFT code (72 atoms): 34 s on 16 vCPUs (AMD EPYC).", "rev-vdW-DF2 single point on a slab in our DFT code, with a search for lower electronic states, 3 runs (72 to 77 atoms): 25 to 824 s each on 16 vCPUs (AMD EPYC, Intel Xeon).", "r²SCAN+rVV10 single point on a slab in our DFT code, with a search for lower electronic states, 2 runs (72 to 77 atoms): 122 to 157 s each on 16 vCPUs (AMD EPYC).", "optB88-vdW single point on a slab in our DFT code, with a search for lower electronic states, 2 runs (72 to 77 atoms): 38 to 174 s each on 16 vCPUs (AMD EPYC, Intel Xeon).", "RPBE single point on a slab in our DFT code, with a search for lower electronic states, 2 runs (72 to 77 atoms): 29 to 58 s each on 16 vCPUs (AMD EPYC).", "searches for saddles and their ends with a learned potential, and not DFT (77 atoms): 15 s on one shared H100.", "rev-vdW-DF2 force constants of an adsorbate by finite differences in our DFT code (77 atoms): 1,194 s on 16 vCPUs (Intel Xeon)."]}